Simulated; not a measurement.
{"formula": "ZnGeO3", "space_group": "R3c", "property": "point defect", "of": {"defect": "Ge on Zn's site"}, "method": {"name": "r²SCAN supercell at one k-point, searched from several starting structures in PBEsol, corrected for its size, and set against HSE06's band edges", "program": "VASP 6.6.1, with our DFT code for the band edges and the permittivity, and pydefect 0.10.1 for the correction"}, "notes": ["Charges from +2 to 0 were calculated, in a supercell of 80 atoms whose images lie 10.0 Å apart. There, at one mean-value k-point, away from Γ, VASP relaxed eleven defect structures with PBEsol, and then, with r²SCAN, the best at each charge that the defect held. A relaxation stops, often at its first step in the second functional, once it is predicted to gain under 4 meV more in the first or 8 meV in the second, and that gain is counted. One that runs out of steps may have up to 50 meV left. The size correction (after Kumagai and Oba) uses a static permittivity of 14 to 26 by axis.", "The remaining notes are on the crystal's structure and ground state.", "The gap of an oxide of Zn, Cd, In or tetravalent Sn in r²SCAN is often half the real one."], "caution": "Some of these results are doubtful; see the notes after them.", "structure": {"cell": {"a": 5.016, "c": 13.051}, "sites": [["Zn", "6a", 0, 0, 0], ["Ge", "6a", 0, 0, 0.2238], ["O", "18b", 0.0542, 0.345, 0.2967]], "relaxed_in": "r²SCAN", "starting_structure": "a calculated one from the Open Quantum Materials Database"}, "values": {"host_band_gap_eV": 3.68, "stable_charges": [2, 1], "further_charges_may_be_stable": true, "transition_levels": [{"charges": "+2/+1", "above_valence_band_eV": null, "below_conduction_band_eV": null}], "formation_energy_with_fermi_level_at_valence_band_top_eV": {"+2": -5.21, "+1": null}, "formation_energy_with_fermi_level_in_mid_gap_eV": -1.53, "growth_for_these_energies": {"favours_the_defect": "most", "chemical_potentials_from_elements_at_0_K_eV": {"Ge": 0.0, "Zn": -0.68}, "in_equilibrium_with": ["the phases into which the crystal would decompose, in its place", "elemental Ge", "solid GeO₂ from the Materials Project", "solid Zn₂GeO₄ from Alexandria"]}, "opposite_growth": {"chemical_potentials_from_elements_at_0_K_eV": {"Ge": -3.25, "Zn": -2.31}, "in_equilibrium_with": ["the phases into which the crystal would decompose, in its place", "O₂ gas at 1000 K and 1 bar", "solid GeO₂ from the Materials Project", "solid Zn₂GeO₄ from Alexandria"], "adds_to_formation_energy_eV": 1.63}, "unpaired_electrons": {"+2": 0, "+1": 1}}, "ground_state": {"method": "r²SCAN", "program": "our DFT code", "energy_above_hull_meV_per_atom": 81, "magnetic_order": "none"}, "notes_on_the_results": {"notes": ["Aligned by the mean electrostatic potential, HSE06's valence-band top lies 0.96 eV below r²SCAN's, and its conduction-band bottom 0.30 eV above r²SCAN's, whose gap is 2.42 eV with the supercell's settings. Unless it is said below, a deep level stays put while those edges move, so its depth changes by that edge's shift.", "It isn't known whether the defect can turn negative.", "At a charge of +2, it has 6 O at 1.88 to 1.97 Å, where Zn had 6 O at 1.97 to 2.28 Å, and lies 0.3 Å off the site. At a charge of +1 the defect has the localised electron. 36% of its orbital is on one Ge, with 36% in all on three O nearby. The Ge's 6 bonds to O, of 1.88 to 1.97 Å, lengthen by between 0.12 and 0.15 Å.", "These energies put the crystal 81 meV per atom above its competing phases of other formulas, so it is taken as level with them, which narrows the chemical potentials' range or fixes them.", "These further numbers aren't settled. The distortion that traps the electron costs 1.60 eV, so that its light would peak at 2.01 eV.", "At a charge of +1 the electron is loosely trapped. In our tests such ones came out up to 1.1 eV deeper than in HSE06, so that charge's energy and levels aren't settled. Whether a charge more negative than +1 is stable isn't known, since that turns on an energy that this method can't give.", "These numbers aren't settled, and are only for information. With the Fermi level at the valence-band top, the formation energy came out at −1.60 eV at a charge of +1 and 2.07 eV or less at 0. A bound isn't a run's energy, but that of the next charge with a weakly bound carrier added. A localised carrier's energy is from an orbital of the distorted cell without it, and moves with its band edge from r²SCAN to HSE06. Counted from the valence-band top, the runs put the level (+2/+1) at 3.61 eV.", "O₂ is taken as no richer than at 1000 K and 1 bar, and all else is at 0 K. With the Fermi level less than 2.60 eV above the valence-band top its energy is below zero, so it would form until it had pushed the Fermi level back. No growth is in equilibrium with so unstable a crystal. Its own atoms' chemical potentials are on average 0.08 eV higher than those that are used, and one element's may be many times that, which would shift the formation energies, but not the levels.", "Only the nearest neighbours are listed, so longer bonds may be left out. HSE06 often makes so wide a gap too narrow, by a few tenths of an eV or, in the widest, by over 2 eV, so levels may lie further from one edge or both than is given, and one just inside the true gap may be missed. The edges' error also passes into the formation energies of charged states, and of those with a shallow or localised carrier.", "The remaining notes are on the crystal's structure and ground state.", "Another structure of this formula, one from the Materials Project in space group R-3, lies 65 meV per atom below the crystal."], "on_the_method": {"known_error": "This sort of defect wasn't checked systematically, but donors' levels deeper than 0.1 eV were 0.4 eV from measured ones on average, and anion vacancies' 0.6 eV; formation energies were 0.5 eV off for Schottky and Frenkel pairs, nearly all in halides, and a like calculation of neutral oxygen vacancies was 0.8 eV off."}}, "run_times": {"this_property": ["Our DFT code, r²SCAN single point (10 atoms, 98 k-points): 5 s on 4 vCPUs (Intel Xeon 6975P-C).", "Our DFT code, HSE06 single point (10 atoms, 98 k-points): 15 s on 16 vCPUs (AMD EPYC).", "Our DFT code, r²SCAN single point with band energies (10 atoms, 6×6×6 k-mesh, bands at 4 k-points): 7 s on 4 vCPUs (AMD EPYC).", "Our DFT code, r²SCAN DFPT Γ-point phonons, permittivity and Born charges with their ground state (10 atoms, 162 k-points, further k-points of its own for the field's response): 2.2 min on 4 vCPUs (AMD EPYC 7R43).", "pydefect, finite-size charge corrections, 15 runs: 2 to 3 s each on 4 vCPUs, summing to 31 s.", "Its runs, timed or not, include those on the perfect crystal, and any on an element, but not those behind its hull of competing phases."]}}